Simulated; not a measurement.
{"series": "The ions of PdCp₂₋ₙ(allyl)ₙ, in the gas", "what_changes": "the number of Cp ligands that allyl replaces, n", "about": "These values are gathered from the members' own records, and the series may have further members that aren't given here. A pair of members is compared in the methods that have both. The methods disagree on it if two put it in opposite orders, each by more than any stated margin, and it's otherwise too close to tell if one is within that margin. Signs are counted likewise. A percentage is null where the mean size is within the margin. Agreement between methods doesn't show that they're right.", "quantities": [{"quantity": "the vertical ionisation energy, in eV", "methods_and_checks": ["Single points in PySCF, in a triple-zeta basis with diffuse functions (quadruple zeta for CCSD(T)), on ωB97X-D3(BJ) structures, with a shared spin–orbit shift and, unless the value is vertical, zero-point energy. A member may never have been made. The check that follows covers only the members that are marked as within it. On 24 measured vertical ionisation energies of transition metals' compounds (d⁰ and d¹⁰ halides and oxides, metallocenes and two carbonyls), ωB97M-V is off by a mean of 0.22 eV (2.3%), which passes the limit of 5% that was set beforehand, as do its trends."], "members": [{"member": "PdCp2", "note": "The methods disagree on the spin of PdCp2: the singlet is lower in B2GP-PLYP-D3(BJ), by up to 0.18 eV. The relaxed PdCp2 is taken as the triplet in every method.", "ωB97M-V": 6.31, "PBE0-D3(BJ)": 6.14, "r²SCAN-D4": 6.02, "B2GP-PLYP-D3(BJ)": 5.84}, {"member": "PdCp(allyl)", "ωB97M-V": 7.17, "PBE0-D3(BJ)": 7.06, "r²SCAN-D4": 6.97, "B2GP-PLYP-D3(BJ)": 7.11, "CCSD(T)": 7.24}, {"member": "Pd(allyl)2", "note": "In the reference determinant of B2GP-PLYP-D3(BJ), Pd(allyl)2⁺ at the neutral's structure is a mixture of spins (⟨S²⟩ is 0.95, against 0.75 for a pure doublet), which makes B2GP-PLYP-D3(BJ) less sure.", "ωB97M-V": 7.7, "PBE0-D3(BJ)": 7.61, "r²SCAN-D4": 7.59, "B2GP-PLYP-D3(BJ)": 7.84, "CCSD(T)": 7.74}], "agreement": {"margin": 0.05, "all methods": {"on_each_member's_sign": {"agree": 3, "disagree": 0}, "on_each_pair's_order": {"agree": 3, "disagree": 0}}, "PBE0-D3(BJ) against ωB97M-V": {"on_each_member's_sign": {"agree": 3, "disagree": 0}, "on_each_pair's_order": {"agree": 3, "disagree": 0}, "mean_difference": -0.123, "mean_absolute_difference_as_percent_of_the_mean_size": 1.7, "mean_absolute_difference_in_changes_between_members_as_percent_of_their_mean_size": 5.8}, "r²SCAN-D4 against ωB97M-V": {"on_each_member's_sign": {"agree": 3, "disagree": 0}, "on_each_pair's_order": {"agree": 3, "disagree": 0}, "mean_difference": -0.2, "mean_absolute_difference_as_percent_of_the_mean_size": 2.8, "mean_absolute_difference_in_changes_between_members_as_percent_of_their_mean_size": 12.9}, "B2GP-PLYP-D3(BJ) against ωB97M-V": {"on_each_member's_sign": {"agree": 3, "disagree": 0}, "on_each_pair's_order": {"agree": 3, "disagree": 0}, "mean_difference": -0.13, "mean_absolute_difference_as_percent_of_the_mean_size": 3.2, "mean_absolute_difference_in_changes_between_members_as_percent_of_their_mean_size": 43.9}, "CCSD(T) against ωB97M-V": {"on_each_member's_sign": {"agree": 2, "disagree": 0}, "on_each_pair's_order": {"agree": 1, "disagree": 0}, "mean_difference": 0.055, "mean_absolute_difference_as_percent_of_the_mean_size": 0.7, "mean_absolute_difference_in_changes_between_members_as_percent_of_their_mean_size": 5.7}}}, {"quantity": "the adiabatic ionisation energy, in eV", "methods_and_checks": ["Single points in PySCF, in a triple-zeta basis with diffuse functions (quadruple zeta for CCSD(T)), on ωB97X-D3(BJ) structures, with a shared spin–orbit shift and, unless the value is vertical, zero-point energy. A member may never have been made. Each ion has the lowest form that any start reached. Other isomers weren't searched for, and may lie lower. The check that follows covers only the members that are marked as within it. On 23 measured adiabatic ionisation energies of transition metals' compounds (small oxides, carbonyls, Cp compounds and three monofluorides), ωB97M-V is off by a mean of 0.22 eV (2.9%), which passes the limit of 5% that was set beforehand, as do its trends."], "members": [{"member": "PdCp2", "note": "The methods disagree on the spin of PdCp2: the singlet is lower in B2GP-PLYP-D3(BJ), by up to 0.18 eV. The relaxed PdCp2 is taken as the triplet in every method. PdCp2⁺ keeps 1 imaginary mode, of up to 82i cm⁻¹, which pushing the atoms that way didn't remove.", "ωB97M-V": 6.03, "PBE0-D3(BJ)": 5.9, "r²SCAN-D4": 5.87, "B2GP-PLYP-D3(BJ)": 5.63}, {"member": "PdCp(allyl)", "ωB97M-V": 6.9, "PBE0-D3(BJ)": 6.81, "r²SCAN-D4": 6.75, "B2GP-PLYP-D3(BJ)": 6.86, "CCSD(T)": 6.98}, {"member": "Pd(allyl)2", "note": "In the reference determinant of B2GP-PLYP-D3(BJ), Pd(allyl)2⁺ is a mixture of spins (⟨S²⟩ is 0.94, against 0.75 for a pure doublet), which makes B2GP-PLYP-D3(BJ) less sure.", "ωB97M-V": 7.35, "PBE0-D3(BJ)": 7.29, "r²SCAN-D4": 7.24, "B2GP-PLYP-D3(BJ)": 7.51, "CCSD(T)": 7.43}], "agreement": {"margin": 0.05, "all methods": {"on_each_member's_sign": {"agree": 3, "disagree": 0}, "on_each_pair's_order": {"agree": 3, "disagree": 0}}, "PBE0-D3(BJ) against ωB97M-V": {"on_each_member's_sign": {"agree": 3, "disagree": 0}, "on_each_pair's_order": {"agree": 3, "disagree": 0}, "mean_difference": -0.0933, "mean_absolute_difference_as_percent_of_the_mean_size": 1.4, "mean_absolute_difference_in_changes_between_members_as_percent_of_their_mean_size": 5.3}, "r²SCAN-D4 against ωB97M-V": {"on_each_member's_sign": {"agree": 3, "disagree": 0}, "on_each_pair's_order": {"agree": 3, "disagree": 0}, "mean_difference": -0.14, "mean_absolute_difference_as_percent_of_the_mean_size": 2.1, "mean_absolute_difference_in_changes_between_members_as_percent_of_their_mean_size": 3.8}, "B2GP-PLYP-D3(BJ) against ωB97M-V": {"on_each_member's_sign": {"agree": 3, "disagree": 0}, "on_each_pair's_order": {"agree": 3, "disagree": 0}, "mean_difference": -0.0933, "mean_absolute_difference_as_percent_of_the_mean_size": 3.0, "mean_absolute_difference_in_changes_between_members_as_percent_of_their_mean_size": 42.4}, "CCSD(T) against ωB97M-V": {"on_each_member's_sign": {"agree": 2, "disagree": 0}, "on_each_pair's_order": {"agree": 1, "disagree": 0}, "mean_difference": 0.08, "mean_absolute_difference_as_percent_of_the_mean_size": 1.1, "mean_absolute_difference_in_changes_between_members_as_percent_of_their_mean_size": 0.0}}}, {"quantity": "the adiabatic electron affinity, in eV", "methods_and_checks": ["Single points in PySCF, in a triple-zeta basis with diffuse functions (quadruple zeta for CCSD(T)), on ωB97X-D3(BJ) structures, with a shared spin–orbit shift and, unless the value is vertical, zero-point energy. A member may never have been made. Each ion has the lowest form that any start reached. Other isomers weren't searched for, and may lie lower. The check that follows covers only the members that are marked as within it. On 36 measured adiabatic electron affinities of transition metals' compounds (mostly oxides and carbonyls, with only two halides), ωB97M-V is off by a mean of 0.20 eV (9.8%), which passes the limit of 12% that was set beforehand, as do its trends."], "members": [{"member": "PdCp2", "note": "PdCp2⁻ has 2 stretched or broken Pd–C bonds (3.02, 3.03 Å). So this value isn't comparable with an intact ion's. The methods disagree on the spin of PdCp2: the singlet is lower in B2GP-PLYP-D3(BJ), by up to 0.18 eV. The relaxed PdCp2 is taken as the triplet in every method.", "ωB97M-V": 1.42, "PBE0-D3(BJ)": 1.38, "r²SCAN-D4": 1.36, "B2GP-PLYP-D3(BJ)": 1.37}, {"member": "PdCp(allyl)", "note": "PdCp(allyl)⁻ has 1 stretched or broken Pd–C bond (3.14 Å). So this value isn't comparable with an intact ion's.", "ωB97M-V": 0.5, "PBE0-D3(BJ)": 0.47, "r²SCAN-D4": 0.5, "B2GP-PLYP-D3(BJ)": 0.24, "CCSD(T)": 0.32}, {"member": "Pd(allyl)2", "note": "In ωB97M-V the anion lies above the neutral and a free electron, so it's at best metastable.", "ωB97M-V": -0.06, "PBE0-D3(BJ)": -0.04, "r²SCAN-D4": 0.04, "B2GP-PLYP-D3(BJ)": -0.19, "CCSD(T)": -0.11}], "agreement": {"margin": 0.05, "all methods": {"on_each_member's_sign": {"agree": 2, "disagree": 0, "too_close_to_tell": 1}, "on_each_pair's_order": {"agree": 3, "disagree": 0}}, "PBE0-D3(BJ) against ωB97M-V": {"on_each_member's_sign": {"agree": 2, "disagree": 0, "too_close_to_tell": 1}, "on_each_pair's_order": {"agree": 3, "disagree": 0}, "mean_difference": -0.0167, "mean_absolute_difference_as_percent_of_the_mean_size": 4.5, "mean_absolute_difference_in_changes_between_members_as_percent_of_their_mean_size": 4.1}, "r²SCAN-D4 against ωB97M-V": {"on_each_member's_sign": {"agree": 2, "disagree": 0, "too_close_to_tell": 1}, "on_each_pair's_order": {"agree": 3, "disagree": 0}, "mean_difference": 0.0133, "mean_absolute_difference_as_percent_of_the_mean_size": 8.1, "mean_absolute_difference_in_changes_between_members_as_percent_of_their_mean_size": 10.8}, "B2GP-PLYP-D3(BJ) against ωB97M-V": {"on_each_member's_sign": {"agree": 3, "disagree": 0}, "on_each_pair's_order": {"agree": 3, "disagree": 0}, "mean_difference": -0.147, "mean_absolute_difference_as_percent_of_the_mean_size": 22.2, "mean_absolute_difference_in_changes_between_members_as_percent_of_their_mean_size": 14.2}, "CCSD(T) against ωB97M-V": {"on_each_member's_sign": {"agree": 2, "disagree": 0}, "on_each_pair's_order": {"agree": 1, "disagree": 0}, "mean_difference": -0.115, "mean_absolute_difference_as_percent_of_the_mean_size": 41.1, "mean_absolute_difference_in_changes_between_members_as_percent_of_their_mean_size": 23.2}}}, {"quantity": "the peak of the total cross section for ionisation by electrons, in Å²", "methods_and_checks": ["The binary-encounter-Bethe (BEB) model, on PySCF's Hartree–Fock orbitals with its threshold moved to DFT's ionisation energy, or on G₀W₀'s levels from ωB97X-D3(BJ). Both have core potentials beyond Ne. On 1 measured peak cross section of a transition metal's compound, BEB on Hartree–Fock's levels is off by 0.30 Å² (2.0%), but that is too few to judge."], "members": [{"member": "PdCp2", "note": "The methods disagree on the spin of PdCp2: the singlet is lower in B2GP-PLYP-D3(BJ), by up to 0.18 eV. The relaxed PdCp2 is taken as the triplet in every method.", "BEB on Hartree–Fock's levels": 27.1, "BEB on G₀W₀'s levels": 32.2}, {"member": "PdCp(allyl)", "BEB on Hartree–Fock's levels": 23.7, "BEB on G₀W₀'s levels": 27.9}, {"member": "Pd(allyl)2", "BEB on Hartree–Fock's levels": 20.0, "BEB on G₀W₀'s levels": 23.9}], "agreement": {"BEB on G₀W₀'s levels against BEB on Hartree–Fock's levels": {"on_each_member's_sign": {"agree": 3, "disagree": 0}, "on_each_pair's_order": {"agree": 3, "disagree": 0}, "mean_difference": 4.4, "mean_absolute_difference_as_percent_of_the_mean_size": 18.6, "mean_absolute_difference_in_changes_between_members_as_percent_of_their_mean_size": 16.9}}}, {"quantity": "the mean static electronic polarisability, in Å³", "methods_and_checks": ["ωB97M-V without its VV10 term, in PySCF, with all electrons in x2c-TZVPPall and diffuse functions. The polarisability is the electronic part alone, from the dipole in small static fields. The check that follows covers only the members that are marked as within it. On 16 measured polarisabilities (of hydrides, halides, three metallocenes and OsO4), ωB97M-V is off by a mean of 0.31 Å³ (3.6%), which passes the limit of 6% that was set beforehand, as do its trends."], "members": [{"member": "PdCp2", "note": "The methods disagree on the spin of PdCp2: the singlet is lower in B2GP-PLYP-D3(BJ), by up to 0.18 eV. The relaxed PdCp2 is taken as the triplet in every method.", "ωB97M-V": 22.6}, {"member": "PdCp(allyl)", "ωB97M-V": 18.9}, {"member": "Pd(allyl)2", "ωB97M-V": 16.4}]}]}